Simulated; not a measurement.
{"formula": "Sr3Mg7Au4", "space_group": "C2/m", "property": "relaxed structure and formation energy", "method": {"name": "r²SCAN", "program": "our DFT code", "known_error": "On alloys and other crystals with few anions or none in our tests, it missed measured formation enthalpies by 0.05 eV per atom and volumes by 1.5% on average. Its competing phases and elements may have used any of our builds. Put on one zero, their energies agreed within 0.13 meV per atom in nine of ten, but about one magnetic run in fifty ended in another state."}, "notes": ["A learned potential took the relaxation's first steps, and DFT finished it. No distortion of lower symmetry was looked for, except any that an order of spins or orbitals brings, so the crystal may be unstable against one.", "The values with spin–orbit coupling rest on a further run, with no atom moved. All the others leave it out. In our tests on six compounds, our DFT code and VASP differed by 0.01 eV per atom on average in the coupling's effect on the formation energy.", "The hull is built from a list of measured and predicted phases of these elements, in the same method. Most of those were relaxed by a learned potential and then loosely by DFT, which in a few left the potential's cell as it was.", "In our tests the cohesive energies of 22 transition metals missed by 0.4 eV per atom on average, and a compound carries its elements' errors in proportion.", "The states at the Fermi level are averaged over about 0.1 eV.", "A label such as Sr1 counts that element's sites, in the structure's order.", "The formation energy is relative to fcc Sr (ferromagnetic in r²SCAN, unlike the real metal; the moments lower that metal by about 8 meV per Sr atom), hcp Mg and fcc Au.", "Our list of phases has no other structure of this formula, so none was compared."], "structure": {"cell": {"a": 17.163, "b": 4.523, "c": 10.673, "beta": 124.2}, "sites": [["Sr", "2a", 0, 0, 0], ["Sr", "4i", 0.3073, 0, 0.2939], ["Mg", "2c", 0, 0, 0.5], ["Mg", "4i", 0.1664, 0, 0.4282], ["Mg", "4i", 0.3192, 0, 0.9823], ["Mg", "4i", 0.49, 0, 0.7065], ["Au", "4i", 0.1131, 0, 0.8272], ["Au", "4i", 0.3366, 0, 0.7273]], "relaxed_in": "r²SCAN", "before_relaxation": {"source": "a calculated one from the Alexandria database", "space_group": "C2/m", "cell": {"a": 17.136, "b": 4.629, "c": 10.665, "beta": 124.43}, "sites": [["Sr", "2a", 0, 0, 0], ["Sr", "4i", 0.3074, 0, 0.2956], ["Mg", "2c", 0, 0, 0.5], ["Mg", "4i", 0.1642, 0, 0.4266], ["Mg", "4i", 0.3187, 0, 0.9814], ["Mg", "4i", 0.491, 0, 0.706], ["Au", "4i", 0.1135, 0, 0.828], ["Au", "4i", 0.337, 0, 0.7274]]}}, "values": {"formation_energy_eV_per_atom": -0.518, "energy_above_hull_meV_per_atom": 29, "cohesive_energy_eV_per_atom": 2.74, "band_gap_eV": 0.0, "states_at_fermi_level_per_eV_per_atom": 0.53, "unenhanced_sommerfeld_coefficient_mJ_per_K2_per_mol_of_atoms": 1.24, "density_g_per_cm3": 5.92, "volume_Å3_per_atom": 24.48, "magnetic_order": "none", "formation_energy_with_spin_orbit_eV_per_atom": -0.532, "band_gap_with_spin_orbit_eV": 0.0, "states_at_fermi_level_with_spin_orbit_per_eV_per_atom": 0.52, "dimensions_of_bonding": 3, "is_polar": false, "nearest_neighbours_Å": {"Mg–Au": 2.76, "Sr–Au": 3.26}, "neighbours": {"Sr1": "6 Au (2 at 3.35 and 4 at 3.50 Å) and 10 Mg (4 at 3.76 and 6 at 3.79 Å)", "Sr2": "4 Au at 3.26 Å and 10 Mg at 3.37 to 3.70 Å", "Mg1": "2 Au at 2.89 Å (180° apart), 6 Mg (4 at 3.23 and 2 at 3.35 Å) and 4 Sr at 3.57 Å [cuboctahedron]", "Mg2 and Mg4": "3 Au at 2.76 to 2.87 Å, 5 Mg at 3.09 to 3.35 Å and 4 Sr at 3.43 to 3.79 Å", "Mg3": "4 Au (2 at 2.82, 1 at 2.90 and 1 at 2.94 Å), 3 Mg (1 at 3.09 and 2 at 3.45 Å) and 5 Sr (2 at 3.37, 1 at 3.45 and 2 at 3.76 Å)", "Au1": "6 Mg at 2.82 to 2.94 Å and 3 Sr (2 at 3.26 and 1 at 3.35 Å)", "Au2": "5 Mg at 2.76 to 2.90 Å and 4 Sr (2 at 3.26 and 2 at 3.50 Å)"}, "lowest_mixture_of_other_formulas": [{"formula": "SrMg4Au2", "space_group": "P4_2/mnm", "share_of_atoms": 0.5, "formation_energy_eV_per_atom": -0.538, "structure_is_from": "Alexandria"}, {"formula": "SrMg2Au", "space_group": "Cmcm", "share_of_atoms": 0.286, "formation_energy_eV_per_atom": -0.503, "structure_is_from": "OQMD"}, {"formula": "SrMgAu", "space_group": "Pnma", "share_of_atoms": 0.214, "formation_energy_eV_per_atom": -0.631, "structure_is_from": "OQMD"}], "energy_above_that_mixture_meV_per_atom": 29}, "notes_on_the_results": {"notes": ["The relaxed crystal is itself among the listed phases, one from Alexandria.", "No moments survive from a start with parallel spins."]}, "run_times": {"relaxation_and_ground_state": ["The learned potential PET-MAD, first guess at the structure, which DFT may not use (14 atoms): 13 s on 4 vCPUs (AMD EPYC).", "Our DFT code, r²SCAN single point, 2 runs (14 atoms): 21 s (96 k-points, light settings) and 26 s (36 k-points, spin-polarised) on 4 vCPUs (AMD EPYC).", "Our DFT code, r²SCAN single point, 2 runs (14 atoms): 11 s (96 k-points, spin-polarised, light settings) and 19 s (288 k-points) on 16 vCPUs (AMD EPYC).", "Our DFT code, r²SCAN relaxation, 2 runs (14 atoms, 5 steps): 18 s (120 k-points) and 25 s (288 k-points) on 16 vCPUs (AMD EPYC).", "Our DFT code, r²SCAN single point with band energies (14 atoms, 135 k-points, bands at 182 k-points): 18 s on 16 vCPUs (AMD EPYC).", "Our DFT code, r²SCAN single point with density of states (14 atoms, 81 k-points, 648-point k-mesh for the density of states): 14 s on 16 vCPUs (AMD EPYC).", "Our DFT code, r²SCAN+SOC single point with density of states (14 atoms, 81 k-points, 648-point k-mesh for the density of states): 73 s on 16 vCPUs (AMD EPYC).", "Together these used 51 vCPU-minutes."]}}